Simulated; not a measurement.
{"formula": "CaZn4Ga3", "space_group": "P4/mmm", "property": "electric field gradients and quadrupole couplings", "method": {"name": "r²SCAN", "program": "dft", "known_error": "In our tests on 74 crystals, 83 quadrupole couplings of various elements lay typically 10% from the measured ones, and within 25% four times in five, though small ones can be far off."}, "notes": ["The gradients are for atoms at rest. Vzz is the tensor's principal value of largest size. A coupling is the size of eQVzz/h, for the isotope's tabulated quadrupole moment Q (Stone, IAEA, INDC(NDS)-0833, 2021). A site's number counts its element's sites in the structure's order."], "caution": "Some of these results are doubtful; see the notes after them.", "values": {"sites": {"Ca": {"Vzz_1e21_V_per_m2": 1.23, "asymmetry": 0.0, "isotope": "43Ca", "quadrupole_coupling_size_MHz": 1.21, "highest_NQR_line_MHz": 0.26}, "Zn": {"Vzz_1e21_V_per_m2": -1.0, "asymmetry": 0.74, "isotope": "67Zn", "quadrupole_coupling_size_MHz": 2.96, "highest_NQR_line_MHz": 0.818}, "Ga1": {"Vzz_1e21_V_per_m2": 3.33, "asymmetry": 0.0, "Vzz_axis": "along c", "isotope": "69Ga", "quadrupole_coupling_size_MHz": 13.8, "highest_NQR_line_MHz": 6.88}, "Ga2": {"Vzz_1e21_V_per_m2": -2.39, "asymmetry": 0.0, "Vzz_axis": "along c (towards a neighbouring Ga)", "isotope": "69Ga", "quadrupole_coupling_size_MHz": 9.87, "highest_NQR_line_MHz": 4.94}}}, "structure": {"cell": {"a": 4.239, "c": 8.097}, "sites": [["Ca", "1a", 0, 0, 0], ["Zn", "4i", 0, 0.5, 0.3226], ["Ga", "1b", 0, 0, 0.5], ["Ga", "2h", 0.5, 0.5, 0.1501]], "relaxed_in": "r²SCAN", "starting_structure": "a calculated one from the Alexandria database"}, "ground_state": {"method": "r²SCAN", "program": "dft", "energy_above_hull_meV_per_atom": 44, "magnetic_order": "none"}, "notes_on_the_results": {"notes": ["At Ga1, a coarser mesh of k-points changes the gradient by 7%.", "By Löwdin's projections, Ga1's p orbital along the axis of Vzz holds 1.09 electrons, and the two across it 1.19 each on average; Ga2's p orbital along the axis of Vzz holds 0.97 electrons, and the two across it 1.03 each on average. These counts move charge from anions to cations, so they compare only between sites with like neighbours, and to about 0.03 electron. In our tests an imbalance of under 0.2 electron followed the gradient poorly.", "At Ca and Zn, a coarser mesh of k-points may change the gradient by up to a quarter, or by 0.04 × 10²¹ V/m² where it is small."]}, "run_times": {"this_property": ["r²SCAN single point with electric field gradients (8 atoms, 2,700 k-points): 15 s on 16 vCPUs (AMD EPYC).", "r²SCAN single point with electric field gradients (8 atoms, 1,280 k-points): 21 s on 4 vCPUs (AMD EPYC).", "r²SCAN single point (8 atoms, 576 k-points): 18 s on 4 vCPUs (AMD EPYC).", "Together these used 6.6 vCPU-minutes."]}}